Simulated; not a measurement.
{"material": "amorphous SiO₂/largely crystalline HfO₂ with an oxide layer of 75% Zr and 25% B", "family": "dipole layers between amorphous silica and largely crystalline hafnia", "design": {"dopant": "B", "codopant": "Zr", "share": 75}, "added_cations_1e14_per_cm2": {"B": 1.81, "Zr": 5.44}, "method": "Learned potentials made this structure. NEP89 quenched the two films, and PET-MAD relaxed them, and then, with every mass set to 25 u, melted the middle of the stack at 5000 K, held it at 3200 K for 4.5 ps, cooled it to 1400 K in 9 ps and then to 100 K, and relaxed it. r²SCAN at 500 eV (PAW, Γ point, dipole correction) then relaxed it for up to 12 steps, towards 0.12 eV/Å. Atoms tagged 0 stayed where the potentials put them, and those tagged 2 moved as one body. The undoped stacks' and crystalline oxides' values were calculated beforehand in the DFT code, with the same PAW files. A threshold shift is the vacuum step of a blank, which is the same stack with a layer of HfO₂, less this stack's.", "check_against_measurements": "This method missed its check: for six elements, differences between mean shifts were 0.32 V off, where 0.25 was allowed and predicting no change gives 0.44. That supports a large change's direction, and not its size. The other quantities are unchecked. No measured shift was compared for B. No measured shift was compared for Zr.", "limits": "There is no silicon channel, gate metal or fixed charge, and the layer was put at the interface by hand. The potentials have no explicit long-range electrostatics. PET-MAD's energies favour large dipoles more than r²SCAN's do, so it probably exaggerates differences between layers. The slab's free faces can set its gap. The melt's height is fixed by an assumed volume for each oxide, which the added thickness mostly repeats.", "note": "This is one small glass. Its step scatters from glass to glass by 0.6 to 1.2 V, depending on the layer, so only the mean of many is a prediction. A state's shares are as the DFT code divides it among the atoms, and another division would give other shares.", "zero_of_the_shifts": "The blank only adds HfO₂ to HfO₂, which should shift nothing, yet its vacuum step lies 0.26 ± 0.05 V from that of the stack with no layer, for an unknown cause. So the zero of these shifts is unsure by about that much, and those from the blank were mostly more negative than the measured ones. This layer's mean shift is negative from the blank and positive from the stack with no layer, so the calculation doesn't show which way it moves a threshold.", "threshold_shift_of_all_cells_V": {"mean": -0.106, "standard_error": 0.074, "cells": 128, "mean_from_the_stack_with_no_layer": 0.158}, "r2SCAN": {"vacuum_step_hafnia_less_silica_eV": -0.516, "slab_gap_eV": 4.259, "highest_filled_state_shares": {"O": 0.95, "Si": 0.0, "Hf": 0.05, "Zr": 0.0, "B": 0.0}, "lowest_empty_state_shares": {"O": 0.38, "Si": 0.0, "Hf": 0.6, "Zr": 0.02, "B": 0.0}, "threshold_shift_V": -1.092, "largest_force_left_eV_per_angstrom": 0.105, "dopants": {"B": {"effective_coordination_number": 2.93, "oxygen_bond_angstrom": 1.37, "share_of_its_oxygens_on_Si": 0.0, "share_of_its_oxygens_on_Hf": 0.83}, "Zr": {"effective_coordination_number": 5.15, "oxygen_bond_angstrom": 2.069, "share_of_its_oxygens_on_Si": 0.31, "share_of_its_oxygens_on_Hf": 0.69}}, "Si_O_Si_bridges": 42, "oxygens_on_one_Si": 11, "O_O_bonds": 0}, "structure_from_the_learned_potentials": {"cell_angstrom": [10.5, 10.5, 29.0], "elements": "O O O Si O Si O Si O O O Si Si O Si O Si O O Si O O O Si Si O O O Si Si O Si O Si O Si O Si O Si O O Si O Si O O O O Si O O O O O O O O O O Si O Si O Si O O O O O Si O Hf Hf O Hf O O O O O O Hf O Hf Hf O Hf O Hf O O O O O Hf Hf Hf O O Hf O Hf O O O O Hf Hf O O O Hf O O O Hf O O Hf O O O Hf O O O O O O Hf O Hf O O O Hf O O Hf O O Hf O Zr Zr Zr O Zr O O B O O O Zr O O O O O O Zr O O O B", "tags": "11101001101000111110100100000011100101010110010010110101001111001000111022211212212212111122111211121212112121212212112221222121211121221212122111111111111111111111111", "positions_angstrom": [[2.411, 5.917, 9.927], [3.456, 1.467, 11.505], [4.822, 0.224, 9.825], [3.048, 6.274, 8.479], [5.735, 5.805, 9.89], [3.704, 4.766, 6.013], [3.866, 1.414, 7.524], [3.661, 10.484, 10.895], [0.804, 7.715, 11.055], [5.513, 8.206, 5.399], [6.447, 4.329, 12.087], [8.765, 9.824, 6.331], [5.03, 0.634, 8.34], [2.208, 0.648, 5.575], [1.934, 9.872, 14.164], [4.409, 9.406, 11.847], [5.649, 7.203, 9.06], [6.963, 10.123, 12.0], [8.593, 1.522, 9.828], [8.962, 6.721, 6.522], [5.26, 2.953, 14.255], [8.94, 5.704, 7.802], [10.147, 10.12, 5.487], [1.905, 6.506, 11.359], [7.987, 1.631, 8.318], [7.657, 6.452, 5.552], [0.04, 3.918, 8.959], [5.44, 9.821, 7.449], [5.764, 9.775, 5.842], [8.961, 4.293, 8.599], [9.493, 8.959, 12.706], [6.022, 8.92, 11.566], [1.07, 1.524, 8.749], [3.611, 1.467, 5.923], [2.461, 5.691, 5.41], [5.228, 4.117, 13.159], [8.666, 0.412, 7.521], [9.67, 1.227, 10.974], [1.766, 6.825, 7.657], [1.172, 10.456, 9.08], [6.324, 6.992, 7.596], [7.86, 4.308, 9.833], [3.766, 2.985, 10.952], [6.371, 1.542, 8.391], [6.106, 6.777, 5.99], [10.488, 10.217, 10.404], [8.414, 3.063, 7.669], [5.112, 5.533, 5.587], [0.956, 8.974, 15.106], [1.471, 6.856, 6.048], [6.234, 8.357, 10.035], [2.436, 9.966, 9.946], [4.819, 0.511, 5.247], [3.844, 3.919, 12.277], [8.879, 8.308, 6.927], [5.181, 3.262, 10.158], [3.632, 4.993, 7.634], [3.628, 3.132, 5.601], [1.557, 9.729, 12.577], [0.328, 2.35, 11.035], [0.284, 9.043, 11.801], [6.129, 7.734, 12.655], [1.202, 9.896, 5.993], [1.726, 8.403, 5.514], [6.344, 4.415, 10.461], [1.096, 9.805, 7.598], [4.09, 7.516, 8.677], [7.354, 10.024, 5.515], [9.222, 1.035, 12.446], [2.532, 3.33, 9.961], [1.024, 2.87, 9.679], [10.402, 6.494, 5.781], [4.068, 9.37, 23.319], [9.325, 9.365, 23.331], [5.215, 0.616, 23.753], [4.212, 5.236, 15.957], [3.904, 0.115, 19.288], [0.289, 2.364, 21.935], [5.945, 4.537, 16.725], [5.541, 5.868, 21.934], [5.211, 4.119, 23.748], [9.094, 7.47, 19.122], [4.064, 5.866, 23.319], [8.071, 2.365, 21.748], [0.429, 3.357, 18.598], [1.406, 0.616, 22.217], [0.493, 6.115, 15.621], [2.4, 1.763, 16.32], [4.305, 4.977, 19.498], [7.849, 6.082, 19.677], [0.292, 9.366, 21.936], [8.066, 5.868, 21.748], [1.547, 0.737, 20.072], [5.092, 5.473, 14.03], [8.196, 4.194, 15.883], [1.401, 7.615, 22.213], [7.308, 2.256, 19.115], [2.243, 9.539, 19.065], [3.329, 9.055, 14.567], [2.775, 0.621, 23.692], [3.287, 1.88, 19.753], [10.468, 7.611, 23.746], [2.405, 5.79, 19.376], [5.211, 7.617, 23.75], [5.156, 2.744, 19.154], [6.978, 0.56, 20.061], [8.029, 0.617, 23.71], [7.816, 9.293, 19.385], [4.066, 2.366, 23.321], [6.49, 9.18, 17.929], [2.814, 5.863, 21.73], [0.512, 5.31, 18.345], [1.402, 4.114, 22.214], [2.82, 9.377, 21.732], [2.793, 3.778, 15.502], [5.546, 9.369, 21.94], [10.186, 9.804, 16.752], [9.063, 3.181, 19.168], [2.771, 4.118, 23.688], [9.323, 2.362, 23.331], [0.286, 5.864, 21.931], [9.496, 0.445, 15.281], [8.026, 7.617, 23.705], [6.656, 4.117, 22.23], [10.468, 4.113, 23.749], [6.694, 7.541, 20.109], [2.818, 2.364, 21.73], [6.618, 4.276, 19.941], [2.772, 7.618, 23.682], [0.797, 8.088, 17.558], [2.256, 7.678, 16.152], [1.221, 5.445, 12.364], [9.32, 5.863, 23.33], [0.301, 2.58, 16.736], [8.025, 4.116, 23.704], [8.075, 9.374, 21.749], [6.071, 1.658, 15.537], [10.472, 0.614, 23.752], [3.001, 6.054, 17.398], [6.66, 0.618, 22.234], [4.301, 0.926, 16.363], [5.545, 2.367, 21.941], [6.656, 7.618, 22.231], [1.913, 7.639, 19.979], [9.282, 2.552, 15.284], [8.145, 10.332, 13.64], [1.321, 4.854, 14.279], [1.659, 4.023, 20.153], [5.147, 9.265, 16.568], [7.846, 5.653, 17.662], [9.222, 10.275, 18.439], [7.3, 4.762, 16.712], [4.894, 7.385, 15.78], [7.647, 1.793, 14.279], [10.484, 3.435, 14.082], [4.392, 7.469, 13.596], [6.353, 10.185, 15.064], [2.469, 2.693, 18.163], [1.971, 0.906, 14.574], [3.366, 8.772, 17.484], [7.188, 1.911, 17.195], [1.517, 0.164, 17.382], [9.761, 6.711, 17.13], [2.843, 6.334, 14.694], [3.214, 7.081, 12.091], [8.958, 8.256, 16.3], [5.264, 4.08, 19.489]]}, "structure_after_r2SCAN": {"cell_angstrom": [10.5, 10.5, 29.0], "elements": "O O O Si O Si O Si O O O Si Si O Si O Si O O Si O O O Si Si O O O Si Si O Si O Si O Si O Si O Si O O Si O Si O O O O Si O O O O O O O O O O Si O Si O Si O O O O O Si O Hf Hf O Hf O O O O O O Hf O Hf Hf O Hf O Hf O O O O O Hf Hf Hf O O Hf O Hf O O O O Hf Hf O O O Hf O O O Hf O O Hf O O O Hf O O O O O O Hf O Hf O O O Hf O O Hf O O Hf O Zr Zr Zr O Zr O O B O O O Zr O O O O O O Zr O O O B", "tags": "11101001101000111110100100000011100101010110010010110101001111001000111022211212212212111122111211121212112121212212112221222121211121221212122111111111111111111111111", "positions_angstrom": [[2.411, 5.877, 9.899], [3.458, 1.515, 11.495], [4.808, 0.243, 9.823], [3.048, 6.274, 8.479], [5.736, 5.816, 9.886], [3.704, 4.766, 6.013], [3.866, 1.414, 7.524], [3.633, 10.533, 10.882], [0.74, 7.71, 10.9], [5.513, 8.206, 5.399], [6.436, 4.33, 12.052], [8.765, 9.824, 6.331], [5.03, 0.634, 8.34], [2.208, 0.648, 5.575], [1.797, 9.891, 14.026], [4.373, 9.445, 11.828], [5.645, 7.205, 9.053], [6.917, 10.218, 11.867], [8.581, 1.543, 9.834], [8.962, 6.721, 6.522], [5.145, 3.028, 14.172], [8.94, 5.704, 7.802], [10.147, 10.12, 5.487], [1.856, 6.537, 11.272], [7.987, 1.631, 8.318], [7.657, 6.452, 5.552], [0.04, 3.918, 8.959], [5.44, 9.821, 7.449], [5.764, 9.775, 5.842], [8.961, 4.293, 8.599], [9.368, 8.893, 12.547], [5.989, 8.986, 11.507], [1.025, 1.531, 8.696], [3.611, 1.467, 5.923], [2.461, 5.691, 5.41], [5.173, 4.182, 13.075], [8.666, 0.412, 7.521], [9.653, 1.218, 10.978], [1.766, 6.825, 7.657], [1.141, 10.476, 9.06], [6.324, 6.992, 7.596], [7.858, 4.314, 9.82], [3.761, 3.015, 10.888], [6.371, 1.542, 8.391], [6.106, 6.777, 5.99], [10.436, 10.212, 10.33], [8.414, 3.063, 7.669], [5.112, 5.533, 5.587], [0.793, 9.017, 14.951], [1.471, 6.856, 6.048], [6.213, 8.382, 10.001], [2.416, 10.034, 9.924], [4.819, 0.511, 5.247], [3.812, 4.008, 12.16], [8.879, 8.308, 6.927], [5.18, 3.273, 10.099], [3.632, 4.993, 7.634], [3.628, 3.132, 5.601], [1.452, 9.689, 12.447], [0.343, 2.309, 11.009], [0.18, 9.005, 11.679], [6.118, 7.84, 12.637], [1.202, 9.896, 5.993], [1.726, 8.403, 5.514], [6.342, 4.417, 10.431], [1.096, 9.805, 7.598], [4.09, 7.516, 8.677], [7.354, 10.024, 5.515], [9.248, 0.982, 12.457], [2.53, 3.3, 9.884], [1.014, 2.854, 9.651], [10.402, 6.494, 5.781], [3.794, 9.267, 23.067], [9.051, 9.262, 23.079], [4.94, 0.514, 23.501], [4.077, 5.272, 15.817], [3.684, 0.094, 19.086], [0.014, 2.262, 21.682], [5.796, 4.539, 16.563], [5.266, 5.766, 21.682], [4.937, 4.017, 23.496], [8.897, 7.427, 18.914], [3.79, 5.764, 23.066], [7.796, 2.262, 21.496], [0.177, 3.364, 18.322], [1.132, 0.514, 21.964], [0.363, 6.182, 15.447], [2.24, 1.771, 16.121], [4.048, 4.835, 19.244], [7.689, 5.987, 19.434], [0.017, 9.264, 21.684], [7.792, 5.766, 21.495], [1.305, 0.674, 19.825], [5.022, 5.551, 13.911], [8.001, 4.13, 15.622], [1.126, 7.513, 21.96], [7.11, 2.196, 18.946], [2.042, 9.48, 18.895], [3.188, 9.083, 14.453], [2.5, 0.519, 23.439], [3.036, 1.855, 19.519], [10.194, 7.509, 23.494], [2.179, 5.714, 19.159], [4.936, 7.515, 23.497], [4.952, 2.634, 18.909], [6.738, 0.482, 19.846], [7.755, 0.515, 23.457], [7.61, 9.226, 19.208], [3.791, 2.264, 23.068], [6.293, 9.162, 17.75], [2.539, 5.761, 21.477], [0.311, 5.307, 18.094], [1.128, 4.012, 21.961], [2.545, 9.275, 21.479], [2.651, 3.805, 15.335], [5.272, 9.267, 21.687], [10.007, 9.85, 16.612], [8.822, 3.248, 18.954], [2.497, 4.016, 23.435], [9.048, 2.26, 23.078], [0.012, 5.761, 21.678], [9.329, 0.466, 15.126], [7.751, 7.515, 23.452], [6.382, 4.015, 21.978], [10.193, 4.011, 23.496], [6.498, 7.424, 19.856], [2.544, 2.262, 21.478], [6.378, 4.216, 19.682], [2.497, 7.516, 23.429], [0.588, 8.139, 17.396], [2.053, 7.676, 15.981], [1.156, 5.475, 12.246], [9.046, 5.76, 23.078], [0.1, 2.599, 16.449], [7.75, 4.013, 23.452], [7.8, 9.272, 21.496], [5.932, 1.643, 15.373], [10.198, 0.511, 23.499], [2.819, 6.07, 17.216], [6.386, 0.516, 21.981], [4.134, 0.939, 16.164], [5.271, 2.264, 21.688], [6.381, 7.515, 21.979], [1.684, 7.551, 19.755], [9.141, 2.562, 14.936], [8.021, 10.239, 13.571], [1.21, 4.88, 14.151], [1.383, 3.939, 19.909], [4.936, 9.295, 16.42], [7.724, 5.636, 17.395], [9.004, 10.271, 18.286], [7.154, 4.733, 16.481], [4.756, 7.402, 15.65], [7.458, 1.726, 14.058], [10.337, 3.528, 13.8], [4.327, 7.537, 13.497], [6.199, 10.15, 14.916], [2.235, 2.701, 17.936], [1.82, 0.944, 14.356], [3.153, 8.76, 17.307], [7.014, 1.884, 17.023], [1.344, 0.196, 17.168], [9.568, 6.763, 16.918], [2.734, 6.363, 14.535], [3.143, 7.164, 11.993], [8.797, 8.304, 16.05], [5.043, 3.973, 19.225]]}, "run_times": ["melt and quench of 2 cells with the learned potential PET-MAD, 64 runs (167 atoms): 2,121 to 6,222 s each on 4 vCPUs (AMD EPYC, Intel Xeon).", "r²SCAN relaxation, 128 runs (167 atoms): 126 to 1,137 s each on 16 vCPUs (AMD EPYC, Intel Xeon).", "HSE06 single point, 4 runs (167 atoms): 639 to 1,405 s each on 16 vCPUs (AMD EPYC, Intel Xeon)."]}